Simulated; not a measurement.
{"formula": "V4WRu3", "space_group": "Pmmm", "property": "magnetic ground state among collinear orders", "method": {"name": "r²SCAN", "program": "dft", "known_error": "On metals of V to Ni other than oxides and halides in our tests, it told rightly whether a magnet has a net moment or is an antiferromagnet in 82 of 96, made strong magnets' net moments 14% too large on average, and gave moments to 13 of 22 that have no magnetic order. Its competing phases and elements may have used any of our builds. Put on one zero, their energies agreed within 0.13 meV per atom in nine of ten, but about one magnetic run in fifty ended in another state."}, "notes": ["The moments are spins alone, and a site's is that within a sphere whose radius is about 0.4 of its atom's shortest bond.", "A label such as V1 counts that element's sites, in the structure's order.", "The values with spin–orbit coupling rest on a further run, with no atom moved and the spins started along c. All the others leave it out.", "The polarisation is averaged over about 0.1 eV.", "Moments that are too large can reverse the polarisation's sign, as they do in iron.", "In our tests r²SCAN made most magnetic metals' net moments too large, a few by over half. A weak moment can be several times too large, and even a large one may not be real."], "caution": "Some of these results are doubtful; see the notes after them.", "structure": {"cell": {"a": 3.01, "b": 4.256, "c": 8.512}, "sites": [["V", "1a", 0, 0, 0], ["V", "1c", 0, 0, 0.5], ["V", "2r", 0, 0.5, 0.2486], ["W", "1f", 0.5, 0.5, 0], ["Ru", "1h", 0.5, 0.5, 0.5], ["Ru", "2s", 0.5, 0, 0.2549]], "relaxed_in": "r²SCAN", "starting_structure": "a calculated one from the Alexandria database"}, "values": {"magnetic_order": "ferromagnetic", "kind_of_order_is_decided_in_this_method": true, "net_moment_μB_per_formula_unit": 1.29, "magnetisation_T": 0.14, "site_moments_μB": {"V1": 0.28, "V2": 0.68, "V3": 0.38, "W": -0.15, "Ru1": -0.12, "Ru2": -0.13}, "spin_polarisation_at_fermi_level_percent": 62, "with_spin_orbit": {"sizes_of_spin_moments_μB": {"V": {"from": 0.29, "to": 0.67}, "W": 0.15}, "net_spin_moment_μB_per_formula_unit": 1.31}, "without_it_on_the_same_k_points": {"sizes_of_spin_moments_μB": {"V": {"from": 0.3, "to": 0.67}, "W": 0.15}, "net_spin_moment_μB_per_formula_unit": 1.32}, "list_of_orders": [{"order": "parallel spins", "energy_meV_per_magnetic_atom": 0}, {"order": "spins opposed in all of the V2–V2 pairs at 4.25 Å (0.5 μB on only 1/4 of the V)", "energy_meV_per_magnetic_atom": 9.1}, {"order": "spins opposed in all of the V2–V2 pairs at 4.25 Å (0.4 μB on only 1/4 of the V)", "energy_meV_per_magnetic_atom": 9.2}, {"order": "no moments", "energy_meV_per_magnetic_atom": 10.9}]}, "ground_state": {"method": "r²SCAN", "program": "dft", "energy_above_hull_meV_per_atom": 20}, "notes_on_the_results": {"notes": ["By their coarse meshes of k-points, the list's energies can be several meV off.", "This is the lowest state found from 21 collinear starts. The list's distances and energies, per magnetic atom, are from rougher runs with fewer k-points, on the structure relaxed from parallel spins. With the two compared states relaxed and with the full k-points, the best other state lies 8.0 meV per magnetic atom higher. The atoms that count as magnetic here are 3/4 of the V."]}}